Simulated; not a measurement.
{"formula": "MgZnSi2As4", "space_group": "I-4", "property": "relaxed structure and formation energy", "method": {"name": "r²SCAN", "program": "dft", "known_error": "On compounds other than oxides and halides in our tests, it missed measured formation enthalpies by 0.06 eV per atom and volumes by 1.6% on average. Its competing phases and elements may have used any of our builds. Put on one zero, their energies agreed within 0.13 meV per atom in nine of ten, but about one magnetic run in fifty ended in another state."}, "notes": ["A learned potential took the relaxation's first steps, and DFT finished it. No distortion of lower symmetry was looked for, except any that an order of spins or orbitals brings, so the crystal may be unstable against one.", "The hull is built from a list of measured and predicted phases of these elements, in the same method. Most of those were relaxed by a learned potential and then loosely by DFT, which in a few left the potential's cell as it was.", "A label such as Si1 counts that element's sites, in the structure's order.", "The formation energy is relative to hcp Mg, hcp Zn, diamond Si and black As (not its usual form).", "Our list of phases has no other structure of this formula, so none was compared.", "The gap in r²SCAN is typically 20 to 30% too narrow, by our tests."], "structure": {"cell": {"a": 5.742, "c": 10.893}, "sites": [["Mg", "2a", 0, 0, 0], ["Zn", "2c", 0, 0.5, 0.25], ["Si", "2b", 0, 0, 0.5], ["Si", "2d", 0, 0.5, 0.75], ["As", "8g", 0.2253, 0.2425, 0.6282]], "relaxed_in": "r²SCAN", "before_relaxation": {"source": "a calculated one from the Open Quantum Materials Database", "space_group": "I-4", "cell": {"a": 5.791, "c": 11.02}, "sites": [["Mg", "2a", 0, 0, 0], ["Zn", "2c", 0, 0.5, 0.25], ["Si", "2b", 0, 0, 0.5], ["Si", "2d", 0, 0.5, 0.75], ["As", "8g", 0.2264, 0.2431, 0.628]]}}, "values": {"formation_energy_eV_per_atom": -0.337, "energy_above_hull_meV_per_atom": 14, "cohesive_energy_eV_per_atom": 3.34, "band_gap_eV": 1.49, "gap_is_direct": true, "least_direct_gap_eV": 1.49, "density_g_per_cm3": 4.12, "volume_Å3_per_atom": 22.45, "magnetic_order": "none", "dimensions_of_bonding": 3, "is_polar": false, "nearest_neighbours_Å": {"Si–As": 2.36, "Zn–As": 2.49, "Mg–As": 2.57}, "neighbours": {"Mg": "4 As at 2.57 Å [MgAs₄ tetrahedron, angles 107 to 114°]", "Zn": "4 As at 2.49 Å [ZnAs₄ tetrahedron, angles 107 to 116°]", "Si1": "4 As at 2.36 Å [SiAs₄ tetrahedron]", "Si2": "4 As at 2.37 Å [SiAs₄ tetrahedron]", "As": "2 Si at 2.36 and 2.37 Å, 1 Zn at 2.49 Å and 1 Mg at 2.57 Å"}, "shortest_distances_of_other_pairs_Å": {"Mg–Zn": 3.96, "Mg–Si": 3.96, "Zn–Si": 3.96, "Si–Si": 3.96}, "lowest_mixture_of_other_formulas": [{"formula": "MgSiAs2", "space_group": "I-42d", "share_of_atoms": 0.5, "formation_energy_eV_per_atom": -0.421, "structure_is_from": "the Materials Project"}, {"formula": "ZnSiAs2", "space_group": "I-42d", "share_of_atoms": 0.5, "formation_energy_eV_per_atom": -0.279, "structure_is_from": "the Materials Project"}], "energy_above_that_mixture_meV_per_atom": 14}, "notes_on_the_results": {"notes": ["Through its 4 As, Mg shares corners with 4 Zn and 8 Si. Through its 4 As, Zn shares corners with 4 Mg and 8 Si. Through its 4 As, each Si shares corners with 4 Mg, 4 Zn and 4 Si (Si–As–Si 114°).", "No moments survive from a start with parallel spins.", "The band gap is direct, at Γ."]}, "run_times": {"relaxation_and_ground_state": ["The learned potential PET-MAD, first guess at the structure, which DFT may not use (8 atoms): 13 s on 4 vCPUs (AMD EPYC).", "r²SCAN single point, 2 runs (8 atoms): 10 s (4×4×4 k-mesh, spin-polarised) and 18 s (200 k-points) on 4 vCPUs (AMD EPYC).", "r²SCAN relaxation (8 atoms, 4×4×4 k-mesh, 5 steps): 10 s on 4 vCPUs (AMD EPYC).", "r²SCAN single point with band energies, 2 runs (8 atoms, 4×4×4 k-mesh): 8 s (bands at 3 k-points) and 20 s (bands at 62 k-points) on 4 vCPUs (AMD EPYC).", "Together these used 5.3 vCPU-minutes."]}}